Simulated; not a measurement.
{"material": "amorphous Ge₂₂Sb₅Te₄₉Se₂₄", "nominal_atomic_percent": {"Ge": 22.0, "Sb": 5.0, "Se": 24.0, "Te": 49.0}, "how_its_cells_were_made": "A learned potential (a NEP) cooled 6 melts of about 100 atoms (starting temperature 1200 K) at 0.7 K/ps, under 0.3 GPa, and another, PET-MAD, annealed them. VASP, in r²SCAN+rVV10 without spin, then relaxed each glass's atoms and volume at 0 K. The melts were cooled under a load, which was chosen to bring six trial glasses near their measured densities. So fast a quench leaves more disorder than a real glass has, and the composition may really crystallise or unmix.", "cell": "Number 3 of 6. One cell's values scatter about the glass's.", "atoms_in_the_cell": {"Ge": 22, "Sb": 4, "Se": 24, "Te": 49}, "structure": {"method": "A learned potential's quench, last relaxed in r²SCAN+rVV10 by our DFT code.", "cubic_cell_side_angstrom": 14.878, "positions_angstrom": {"Ge": [[3.11, 0.93, 9.28], [12.49, 0.2, 7.11], [12.8, 0.09, 10.56], [11.78, 9.03, 10.85], [3.14, 11.32, 3.31], [12.01, 2.25, 3.61], [14.81, 5.91, 0.55], [2.72, 2.07, 12.56], [2.76, 14.46, 12.52], [12.89, 8.59, 14.69], [10.37, 3.71, 0.95], [13.95, 7.61, 9.13], [10.71, 12.46, 8.96], [3.29, 8.91, 11.96], [6.35, 8.89, 9.13], [14.74, 3.1, 5.32], [3.37, 2.58, 5.85], [1.5, 5.28, 7.37], [9.25, 13.82, 0.46], [1.48, 13.08, 14.13], [4.14, 6.89, 0.05], [2.82, 8.37, 9.54]], "Sb": [[7.39, 3.59, 3.84], [1.44, 9.46, 14.24], [8.0, 5.2, 13.54], [5.39, 3.69, 10.56]], "Se": [[11.63, 12.87, 6.79], [12.1, 6.69, 10.28], [3.71, 6.58, 12.6], [0.16, 11.58, 12.87], [11.13, 1.66, 10.43], [0.26, 14.43, 0.79], [2.05, 2.76, 10.37], [13.97, 9.78, 10.06], [8.4, 2.45, 0.55], [5.46, 1.33, 9.4], [14.38, 7.31, 13.35], [14.83, 3.51, 7.66], [1.7, 10.03, 8.21], [2.33, 13.79, 10.25], [14.26, 0.17, 8.67], [3.73, 4.44, 7.32], [12.32, 2.34, 1.25], [14.0, 0.32, 12.62], [1.91, 3.43, 4.14], [12.9, 4.32, 4.45], [1.2, 6.38, 9.59], [4.63, 7.45, 8.28], [4.98, 2.72, 12.94], [12.12, 12.7, 10.86]], "Te": [[14.18, 9.45, 3.47], [8.61, 12.79, 12.07], [0.96, 7.08, 5.58], [2.04, 7.42, 1.58], [3.27, 11.45, 0.55], [1.16, 3.37, 14.21], [7.49, 7.8, 12.48], [5.16, 5.38, 3.53], [8.17, 3.6, 11.1], [2.19, 14.54, 2.47], [12.71, 7.14, 1.95], [9.87, 5.22, 3.05], [0.75, 11.94, 4.19], [7.29, 10.62, 7.26], [13.84, 0.61, 4.79], [8.72, 14.26, 9.42], [4.04, 9.17, 4.59], [10.84, 12.17, 3.37], [7.46, 12.55, 3.82], [10.83, 5.17, 13.73], [10.65, 2.0, 7.45], [9.58, 5.88, 6.86], [7.49, 4.0, 6.63], [8.94, 0.53, 13.3], [5.77, 8.84, 0.62], [9.87, 9.95, 9.2], [11.7, 13.44, 1.08], [8.04, 7.22, 1.48], [4.73, 13.24, 4.22], [5.7, 14.0, 0.29], [7.95, 11.65, 14.69], [9.9, 1.32, 4.79], [5.12, 13.44, 12.51], [14.17, 10.67, 0.97], [2.31, 0.42, 6.87], [8.2, 7.13, 9.88], [6.43, 13.0, 8.41], [13.33, 7.33, 6.64], [9.72, 9.66, 2.05], [4.91, 4.56, 0.91], [3.69, 10.77, 6.81], [5.45, 10.28, 11.15], [13.67, 2.87, 12.82], [3.95, 1.23, 0.97], [10.29, 9.22, 4.78], [8.06, 7.84, 5.65], [10.92, 9.52, 13.31], [5.68, 1.62, 5.41], [7.9, 0.09, 2.42]]}}, "density": {"method": "The volume that VASP's r²SCAN+rVV10 gave after the learned potential's quench.", "known_error": "It was about 4% under the measured density in 32 chalcogenide glasses and films.", "g_per_cm3": 5.16}, "thermal_conductivity": {"method": "Calculated by the harmonic theory of Allen and Feldman, in r²SCAN+rVV10 without spin, by our plane-wave PAW DFT code. That relaxed the cell's atoms again at its volume, to 0.003 eV/Å, and found its force constants by perturbation theory, at 300 eV and Γ. They were interpolated to 4×4×4 wavevectors. The long-ranged forces of the Born charges are left out in this cell, where the filled and empty levels at that k-point, which may be a defect's, lie within 0.5 eV, and the levels there are smeared by 0.05 eV. A mode's diffusivity sums its couplings to the others by the heat flux, and we gave that sum's delta function a Gaussian's standard deviation of 0.31 meV, which is four spacings of the lower half of the modes. The modes have Bose–Einstein statistics, and the structure is frozen at every temperature. Anharmonicity, the long free paths of sound waves, any electrons' heat and a film's interfaces are left out.", "known_error": "It usually reads low, and it failed its check on changes. For about 35 chalcogenide glasses and films at room temperature, it gave a median of about 0.75 of the measured value, and 0.6 to 1.15 for eight in ten. Most bulk selenides read about 0.7, as did Ge₂Sb₂Te₅, the best-measured film, while one laboratory's films and two Te-rich glasses mostly read high. It followed the changes among bulk Ge–Ga–Se glasses, but among like tellurides it did worse than assuming none. Other temperatures are unchecked, and many such glasses soften or crystallise below 600 K.", "at_300_k_w_per_m_k": 0.128, "along_x_y_and_z_at_300_k_w_per_m_k": [0.129, 0.125, 0.129], "by_temperature_w_per_m_k": {"100 K": 0.12, "150 K": 0.125, "200 K": 0.126, "250 K": 0.127, "300 K": 0.128, "400 K": 0.128, "500 K": 0.128, "600 K": 0.129}}, "run_times": ["r²SCAN+rVV10 relaxation, perturbation theory and Allen–Feldman sums in our DFT code (99 atoms): 2,664 s on 16 vCPUs (AMD EPYC)."]}